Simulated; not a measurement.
{"formula": "ScMgAuAl", "space_group": "F-43m", "property": "optical response and colour of a metal", "method": {"name": "r²SCAN", "program": "dft", "known_error": "In our tests on 21 metals, its reflectance near 633 nm missed the measured one by 4 percentage points in the median, but by 19 to 28 in copper, TiN and AuAl₂, and in an earlier test by 38 in VN."}, "notes": ["The spectrum is that of independent particles, without local fields or spin–orbit coupling. The free electrons' damping isn't calculated, but taken as 0.1 eV. The transitions between bands are smeared by 0.1 eV, and their lifetimes, which would smooth peaks and dips, are left out.", "A reflectance is a flat surface's at normal incidence, and the colour is that of its mirror reflection in daylight. They and ε are means over polarisations. The film is free-standing and has that mean ε, and the sunlight is AM1.5G. The sphere is far smaller than the wavelength, and a value for a range is a mean over photon energy. The dip is the lowest clear local minimum from 390 to 750 nm, and its place is only rough.", "r²SCAN puts the filled d bands of Au too high, so any transitions from them begin too low, in a true metal by some tenths of an eV.", "The lowest plasmon is taken as the first energy at which ε₁ rises through zero with an ε₂ under 2, or under 5 if that zero is sharp. The strongest peak of energy loss can lie far higher. Over 8 eV ε₁ often grazes zero, so the plasmon can be many eV wide, and another zero could have counted. Its energy hasn't been tested against measurement."], "values": {"unscreened_plasma_energy_of_free_electrons_eV": 5.5, "lowest_plasmon_eV": 12.77, "interband_onset_eV": null, "reflectance_percent": {"450 nm": 46, "550 nm": 39, "633 nm": 51, "650 nm": 52}, "permittivity_at_633_nm": {"ε1": -3.1, "ε2": 11}, "dip_in_reflectance": {"wavelength_nm": 500, "reflectance_percent": 35}, "interband_ε2": {"0.5 eV": 21, "0.75 eV": 29, "1 eV": 38, "1.25 eV": 28, "1.5 eV": 16, "2 eV": 11, "3 eV": 18, "5 eV": 6.5}, "plasmonic_quality_−ε1/ε2_at_633_nm": 0.27, "colour_CIELAB": {"L*": 70, "a*": 12, "b*": -3, "C*": 13}, "sunlight_absorbed_by_an_opaque_piece_percent": 41, "daylight_through_a_10_nm_film_percent": 41, "absorption_of_a_small_sphere_in_water_um2_per_um3": {"400 to 700 nm": 17, "700 to 1350 nm": 6.2}, "mean_interband_ε2_from_800_to_2500_nm": 28}, "structure": {"cell": {"a": 6.663}, "sites": [["Sc", "4a", 0, 0, 0], ["Mg", "4b", 0.5, 0.5, 0.5], ["Au", "4c", 0.25, 0.25, 0.25], ["Al", "4d", 0.75, 0.75, 0.75]], "relaxed_in": "r²SCAN", "starting_structure": "a calculated one from the Alexandria database"}, "ground_state": {"method": "r²SCAN", "program": "dft", "energy_above_hull_meV_per_atom": 118, "magnetic_order": "none"}, "notes_on_the_results": {"notes": ["The mean ε₁ first rises through zero at 2.19 eV, but with an ε₂ of 9.6 that is too damped to count as a plasmon. The lowest zero that is sharp, or has little loss, is the plasmon at 12.77 eV.", "Up to 8 eV, the mean ε₂ of the transitions between bands has local peaks of 38 at 1.0 eV and 19 at 3.1 eV. It is already over 1 at 0.3 eV, the lowest energy that is looked at, so no onset is given. A clear window, in which it stays under 1 just above the plasmon, is looked for only where the plasmon lies under 5 eV.", "Between 0.5 and 5 eV, a small sphere of it in water absorbs with its most prominent peak at 2.16 eV, where its cross-section for each volume is 22 μm² per μm³ and ε is −0.43 + 9.7i. By 5 eV that cross-section has risen further, to 78. The sphere's plasmon needs ε₁ near −3.5 and a small ε₂."]}, "run_times": {"this_property": ["r²SCAN single point with independent-particle optics (4 atoms, 9×9×9 k-mesh, 50 bands, k·p interpolation between the k-points): 20 s on 4 vCPUs (AMD EPYC)."]}}